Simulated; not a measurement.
{"formula": "Ta4MoSe9S", "space_group": "R3m", "property": "magnetic moments under pressure", "method": {"name": "r²SCAN+rVV10, from cells of slightly less and more volume with the shape and atoms relaxed, at 0 K", "program": "dft", "known_error": "In our tests of r²SCAN on three strongly magnetic metals, the net moment's fall with pressure was within 12% of the measured one in two of them, but three times too small in YFe₂, and in 29 crystals whose d ln m/d ln V was 1 or more, another meta-GGA found no magnetic order in half, and typically differed by a factor of two in the rest."}, "notes": ["Its molecules, chains or layers are only weakly bound to one another, so the modulus, and any slope per GPa, is rough.", "The values leave out spin–orbit coupling.", "The remaining notes are on the crystal's structure and ground state.", "The magnetic orders were compared without spin–orbit coupling, which is strong on Ta, and can change which is lowest."], "caution": "The crystal's structure or ground state is in some doubt; see the notes after the results.", "values": {"log_moment_slope_with_log_volume": 1.3, "hydrostatic_bulk_modulus_GPa": 37.0}, "structure": {"cell": {"a": 3.414, "c": 96.698}, "sites": [["Ta", "3a", 0, 0, 0], ["Ta", "3a", 0, 0, 0.2002], ["Ta", "3a", 0, 0, 0.4007], ["Ta", "3a", 0, 0, 0.7989], ["Mo", "3a", 0, 0, 0.6], ["Se", "3a", 0, 0, 0.1498], ["Se", "3a", 0, 0, 0.316], ["Se", "3a", 0, 0, 0.3507], ["Se", "3a", 0, 0, 0.5162], ["Se", "3a", 0, 0, 0.5509], ["Se", "3a", 0, 0, 0.7167], ["Se", "3a", 0, 0, 0.7514], ["Se", "3a", 0, 0, 0.9166], ["Se", "3a", 0, 0, 0.9501], ["S", "3a", 0, 0, 0.1167]], "relaxed_in": "r²SCAN+rVV10", "starting_structure": "a calculated one, made by putting other elements into a structure from the Materials Project or the Crystallography Open Database and relaxing it with the learned potential PET-OMat"}, "ground_state": {"method": "r²SCAN+rVV10", "program": "dft", "energy_above_hull_meV_per_atom": 12, "magnetic_order": "ferromagnetic", "kind_of_order_is_decided_in_this_method": false}, "notes_on_the_results": {"notes": ["With 2% less and more volume (steps of 0.02 in ln V), and the shape and atoms relaxed, in the same magnetic order, the pressure changes by +0.83 and −0.65 GPa, which is a bulk modulus of 37.0 GPa. Each 1% of volume changes a by 0.13% and c by 0.74%.", "The integral of the spin density's size, which is 0.21 μB per atom, changes by −3.13% when squeezed and by +2.05% when stretched, so d ln m/d ln V is 1.30. The net moment changes by −0.085 and +0.057 μB per formula unit.", "The remaining notes are on the crystal's structure and ground state.", "The magnetic order is undecided, since the lowest states are too close to rank with confidence. DFT often gives a metal weak moments that the real one lacks, so this one's may not be real."]}, "run_times": {"this_property": ["r²SCAN+rVV10 relaxation in a fixed cell, 5 runs (15 atoms, 361 k-points, spin-polarised): from 75 s (3 steps) to 2.0 min (5 steps) on 16 vCPUs, summing to 8.1 min."]}}